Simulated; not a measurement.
{"formula": "Ca6RhGa2", "space_group": "P-62m", "property": "relaxed structure and formation energy", "method": {"name": "r²SCAN", "program": "dft", "known_error": "On alloys and other crystals with few anions or none in our tests, it missed measured formation enthalpies by 0.05 eV per atom and volumes by 1.5% on average. Its competing phases and elements may have used any of our builds. Put on one zero, their energies agreed within 0.13 meV per atom in nine of ten, but about one magnetic run in fifty ended in another state."}, "notes": ["A learned potential took the relaxation's first steps, and DFT finished it. No distortion of lower symmetry was looked for, except any that an order of spins or orbitals brings, so the crystal may be unstable against one.", "The hull is built from a list of measured and predicted phases of these elements, in the same method. Most of those were relaxed by a learned potential and then loosely by DFT, which in a few left the potential's cell as it was.", "In our tests the cohesive energies of 22 transition metals missed by 0.4 eV per atom on average, and a compound carries its elements' errors in proportion.", "The states at the Fermi level are averaged over about 0.1 eV.", "A label such as Ca1 counts that element's sites, in the structure's order.", "The formation energy is relative to fcc Ca, fcc Rh and α-Ga.", "Our list of phases has no other structure of this formula, so none was compared."], "structure": {"cell": {"a": 8.415, "c": 4.122}, "sites": [["Ca", "3f", 0.4104, 0, 0], ["Ca", "3g", 0.757, 0, 0.5], ["Rh", "1a", 0, 0, 0], ["Ga", "2d", "1/3", "2/3", 0.5]], "relaxed_in": "r²SCAN", "before_relaxation": {"source": "a calculated one from the Alexandria database", "space_group": "P-62m", "cell": {"a": 8.507, "c": 4.089}, "sites": [["Ca", "3f", 0.4075, 0, 0], ["Ca", "3g", 0.7564, 0, 0.5], ["Rh", "1a", 0, 0, 0], ["Ga", "2d", "1/3", "2/3", 0.5]]}}, "values": {"formation_energy_eV_per_atom": -0.369, "energy_above_hull_meV_per_atom": 42, "cohesive_energy_eV_per_atom": 2.99, "band_gap_eV": 0.0, "states_at_fermi_level_per_eV_per_atom": 0.41, "unenhanced_sommerfeld_coefficient_mJ_per_K2_per_mol_of_atoms": 0.96, "density_g_per_cm3": 3.17, "volume_Å3_per_atom": 28.09, "magnetic_order": "none", "dimensions_of_bonding": 3, "is_polar": false, "nearest_neighbours_Å": {"Ca–Rh": 2.9, "Ca–Ga": 3.25}, "neighbours": {"Ca1": "4 Ga at 3.27 Å, 1 Rh at 3.45 Å and 6 Ca (2 at 3.57 and 4 at 3.65 Å)", "Ca2": "2 Rh at 2.90 Å (90° apart), 2 Ga at 3.25 Å and 8 Ca (2 at 3.54, 2 at 3.57 and 4 at 3.65 Å)", "Rh": "9 Ca (6 at 2.90 and 3 at 3.45 Å)", "Ga": "9 Ca (3 at 3.25 and 6 at 3.27 Å)"}, "lowest_mixture_of_other_formulas": [{"formula": "Ca28Ga11", "space_group": "Imm2", "share_of_atoms": 0.521, "formation_energy_eV_per_atom": -0.362, "structure_is_from": "the Materials Project"}, {"formula": "Ca3Rh2Ga2", "space_group": "Pbcm", "share_of_atoms": 0.263, "formation_energy_eV_per_atom": -0.666, "structure_is_from": "Alexandria"}, {"formula": "Ca5Rh", "space_group": "Pnma", "share_of_atoms": 0.215, "formation_energy_eV_per_atom": -0.215, "structure_is_from": "the Materials Project"}], "energy_above_that_mixture_meV_per_atom": 42}, "notes_on_the_results": {"notes": ["No lower state came from starting with parallel or opposed spins."]}, "run_times": {"relaxation_and_ground_state": ["The learned potential PET-MAD, first guess at the structure, which DFT may not use (9 atoms): 14 s on 4 vCPUs (Intel Xeon).", "r²SCAN single point, 8 runs (9 atoms): from 13 s (225 k-points, light settings) to 26 s (225 k-points, spin-polarised, light settings) on 4 vCPUs (AMD EPYC), summing to 2.7 min.", "r²SCAN single point, 3 runs (18 atoms, spin-polarised, light settings): from 19 s (5×5×5 k-mesh) to 56 s (162 k-points) on 16 vCPUs (AMD EPYC), summing to 96 s.", "r²SCAN relaxation, 2 runs (9 atoms): 10 s (225 k-points, 5 steps) and 13 s (432 k-points, 4 steps) on 16 vCPUs (AMD EPYC).", "r²SCAN single point with band energies (9 atoms, 250 k-points, bands at 98 k-points): 14 s on 16 vCPUs (AMD EPYC).", "Together these used 47 vCPU-minutes."]}}